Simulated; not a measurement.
{"material": "amorphous SiO₂/largely crystalline HfO₂ with an oxide layer of 75% Nb and 25% Sn", "family": "dipole layers between amorphous silica and largely crystalline hafnia", "design": {"dopant": "Nb", "codopant": "Sn", "share": 25}, "added_cations_1e14_per_cm2": {"Nb": 5.44, "Sn": 1.81}, "method": "Learned potentials made this structure. NEP89 quenched the two films, and PET-MAD relaxed them, and then, with every mass set to 25 u, melted the middle of the stack at 5000 K, held it at 3200 K for 4.5 ps, cooled it to 1400 K in 9 ps and then to 100 K, and relaxed it. r²SCAN at 500 eV (PAW, Γ point, dipole correction) then relaxed it for up to 12 steps, towards 0.12 eV/Å. Atoms tagged 0 stayed where the potentials put them, and those tagged 2 moved as one body. The undoped stacks' and crystalline oxides' values were calculated beforehand in the DFT code, with the same PAW files. A threshold shift is the vacuum step of a blank, which is the same stack with a layer of HfO₂, less this stack's.", "check_against_measurements": "This method missed its check: for six elements, differences between mean shifts were 0.32 V off, where 0.25 was allowed and predicting no change gives 0.44. That supports a large change's direction, and not its size. The other quantities are unchecked. No measured shift was compared for Nb. No measured shift was compared for Sn.", "limits": "There is no silicon channel, gate metal or fixed charge, and the layer was put at the interface by hand. The potentials have no explicit long-range electrostatics. PET-MAD's energies favour large dipoles more than r²SCAN's do, so it probably exaggerates differences between layers. The slab's free faces can set its gap. The melt's height is fixed by an assumed volume for each oxide, which the added thickness mostly repeats.", "note": "This is one small glass. Its step scatters from glass to glass by 0.6 to 1.2 V, depending on the layer, so only the mean of many is a prediction. A state's shares are as the DFT code divides it among the atoms, and another division would give other shares.", "zero_of_the_shifts": "The blank only adds HfO₂ to HfO₂, which should shift nothing, yet its vacuum step lies 0.26 ± 0.05 V from that of the stack with no layer, for an unknown cause. So the zero of these shifts is unsure by about that much, and those from the blank were mostly more negative than the measured ones. This layer's mean shift is negative from the blank and positive from the stack with no layer, so the calculation doesn't show which way it moves a threshold.", "threshold_shift_of_all_cells_V": {"mean": -0.261, "standard_error": 0.077, "cells": 123, "mean_from_the_stack_with_no_layer": 0.012}, "r2SCAN": {"vacuum_step_hafnia_less_silica_eV": -1.018, "slab_gap_eV": 2.77, "highest_filled_state_shares": {"O": 0.95, "Si": 0.0, "Hf": 0.05, "Nb": 0.0, "Sn": 0.0}, "lowest_empty_state_shares": {"O": 0.4, "Si": 0.02, "Hf": 0.02, "Nb": 0.4, "Sn": 0.16}, "threshold_shift_V": -0.807, "largest_force_left_eV_per_angstrom": 0.075, "dopants": {"Nb": {"effective_coordination_number": 4.43, "oxygen_bond_angstrom": 1.908, "share_of_its_oxygens_on_Si": 0.45, "share_of_its_oxygens_on_Hf": 0.45}, "Sn": {"effective_coordination_number": 4.45, "oxygen_bond_angstrom": 2.005, "share_of_its_oxygens_on_Si": 0.4, "share_of_its_oxygens_on_Hf": 0.5}}, "Si_O_Si_bridges": 40, "oxygens_on_one_Si": 16, "O_O_bonds": 0}, "structure_from_the_learned_potentials": {"cell_angstrom": [10.5, 10.5, 30.0], "elements": "O Si O O O O O O Si Si O O O Si O O O Si O O Si O O O Si Si O Si Si Si Si O O O O O O Si Si O Si O Si O O O O O Si Si O O O Si O O O Si O O Si O Si O O Si Si O O O O O Hf O O O Hf O O O O O O O O O Hf O Hf O O O O O O O Hf O O O O O Hf O Hf O O O Hf O Hf Hf Hf O O O Hf O Hf Hf O O O Hf Hf O Hf O Hf O O Hf O O O Hf O Hf Hf Hf O Hf O O Nb Sn Nb Sn O O O Nb O O O O O O O O O Nb O Nb Nb O O O O O O", "tags": "110000110001111101010001101100011000100010010101110001001001010101101000212111222211222212122122111221111212222212121111211221222122111112122111111111111111111111111111111", "positions_angstrom": [[2.692, 7.796, 11.295], [0.761, 1.213, 9.467], [7.84, 9.416, 5.851], [8.157, 5.403, 7.64], [1.144, 0.239, 6.098], [3.814, 4.537, 5.838], [6.865, 8.402, 10.163], [6.637, 0.748, 9.937], [5.002, 1.686, 6.373], [2.759, 5.348, 6.801], [5.724, 2.92, 5.627], [8.904, 1.139, 14.542], [4.581, 9.567, 10.373], [4.049, 8.62, 11.619], [1.709, 4.886, 11.349], [3.442, 3.654, 15.011], [7.448, 3.324, 9.149], [8.84, 5.343, 11.496], [1.737, 1.59, 8.22], [3.926, 9.504, 12.989], [8.158, 5.497, 6.013], [0.932, 2.723, 5.9], [3.029, 6.828, 6.219], [9.254, 5.126, 9.934], [0.25, 9.796, 11.478], [9.995, 9.21, 8.903], [9.986, 8.756, 10.462], [1.521, 3.286, 11.532], [6.322, 9.556, 6.417], [4.019, 7.942, 6.835], [8.679, 4.283, 8.691], [5.548, 5.891, 10.071], [5.043, 3.82, 12.951], [1.177, 5.092, 6.7], [6.14, 9.698, 8.035], [0.122, 8.522, 5.855], [0.795, 2.899, 12.948], [4.744, 5.787, 8.697], [5.435, 4.437, 6.082], [9.903, 0.354, 8.953], [5.022, 3.594, 14.572], [5.652, 0.36, 5.757], [0.051, 3.935, 6.478], [5.1, 1.331, 12.452], [9.838, 3.474, 7.872], [5.26, 2.952, 10.366], [8.956, 8.503, 7.891], [1.335, 0.142, 10.606], [2.251, 0.53, 16.358], [6.242, 2.22, 9.298], [4.578, 7.365, 8.272], [5.369, 8.294, 6.003], [9.338, 4.465, 5.524], [6.33, 7.051, 10.943], [8.583, 6.984, 5.613], [2.973, 9.179, 6.744], [0.628, 2.597, 10.329], [1.333, 9.26, 6.702], [5.412, 1.902, 7.919], [3.001, 2.645, 11.596], [9.041, 8.372, 6.269], [6.286, 10.211, 14.889], [1.845, 1.586, 6.6], [7.55, 6.299, 11.632], [5.596, 4.886, 7.644], [4.594, 2.743, 11.809], [6.05, 9.732, 9.642], [3.397, 1.702, 6.19], [9.818, 0.33, 12.356], [3.217, 5.222, 8.384], [0.969, 8.95, 8.258], [6.674, 5.241, 5.383], [6.471, 7.794, 24.19], [5.748, 2.144, 14.956], [10.428, 6.056, 24.564], [9.375, 5.994, 20.885], [8.062, 9.559, 19.229], [4.928, 5.604, 18.846], [2.369, 9.552, 24.611], [5.174, 9.543, 24.56], [2.688, 4.297, 22.787], [10.468, 4.308, 22.6], [4.042, 9.549, 20.954], [6.617, 2.532, 20.827], [2.37, 6.046, 24.605], [7.944, 0.798, 22.799], [6.47, 0.795, 24.187], [7.616, 9.548, 24.617], [0.328, 4.272, 20.438], [10.475, 0.799, 22.604], [2.007, 6.349, 13.801], [10.42, 2.559, 24.554], [2.694, 0.797, 22.796], [9.37, 7.794, 18.973], [5.225, 7.789, 22.602], [7.946, 7.802, 22.806], [9.165, 4.213, 16.69], [4.119, 0.665, 19.041], [4.089, 8.026, 18.993], [5.217, 4.294, 22.594], [2.364, 2.551, 24.606], [7.985, 2.517, 17.048], [5.487, 0.771, 20.497], [9.317, 9.521, 20.923], [2.858, 2.321, 19.122], [10.476, 7.813, 22.611], [8.825, 3.903, 14.815], [7.94, 4.303, 22.794], [3.808, 6.046, 23.077], [7.611, 2.548, 24.605], [9.058, 6.052, 23.09], [1.22, 4.3, 24.184], [2.911, 6.234, 19.085], [5.223, 0.79, 22.599], [1.382, 9.471, 20.754], [5.173, 6.039, 24.556], [5.481, 7.771, 20.446], [6.603, 9.521, 20.709], [0.237, 7.757, 20.462], [8.08, 6.184, 19.248], [5.169, 2.547, 24.553], [6.898, 7.815, 18.92], [1.38, 6.009, 20.538], [1.226, 7.802, 24.194], [1.221, 0.801, 24.188], [4.035, 6.039, 20.958], [3.81, 9.547, 23.082], [7.616, 6.045, 24.615], [9.054, 2.552, 23.08], [6.706, 6.056, 20.79], [10.426, 9.56, 24.575], [3.804, 2.548, 23.076], [1.369, 2.553, 20.625], [1.652, 7.875, 18.904], [2.027, 4.246, 18.802], [8.06, 2.412, 19.368], [6.86, 0.801, 18.985], [6.466, 4.296, 24.182], [0.22, 0.761, 20.525], [9.062, 9.552, 23.094], [2.695, 7.8, 22.799], [5.51, 4.379, 20.544], [9.354, 2.569, 20.955], [9.521, 4.172, 18.831], [10.222, 9.946, 14.18], [9.406, 2.802, 13.355], [2.775, 9.516, 19.271], [5.786, 4.694, 17.329], [7.813, 5.601, 17.204], [10.028, 6.108, 12.278], [4.235, 3.349, 17.647], [4.779, 0.344, 14.021], [8.475, 3.827, 11.999], [4.092, 2.713, 20.763], [2.124, 2.016, 17.026], [5.237, 7.574, 12.003], [0.905, 0.114, 15.501], [9.373, 0.78, 19.052], [9.148, 8.779, 14.773], [7.983, 10.223, 16.968], [6.884, 4.113, 18.972], [1.415, 6.595, 12.227], [0.734, 8.877, 12.761], [7.486, 0.987, 15.873], [2.488, 4.114, 16.605], [3.383, 0.679, 15.161], [0.643, 4.342, 16.358], [3.029, 5.809, 17.009], [1.65, 0.675, 19.112], [2.688, 9.81, 17.293], [5.818, 4.746, 15.379]]}, "structure_after_r2SCAN": {"cell_angstrom": [10.5, 10.5, 30.0], "elements": "O Si O O O O O O Si Si O O O Si O O O Si O O Si O O O Si Si O Si Si Si Si O O O O O O Si Si O Si O Si O O O O O Si Si O O O Si O O O Si O O Si O Si O O Si Si O O O O O Hf O O O Hf O O O O O O O O O Hf O Hf O O O O O O O Hf O O O O O Hf O Hf O O O Hf O Hf Hf Hf O O O Hf O Hf Hf O O O Hf Hf O Hf O Hf O O Hf O O O Hf O Hf Hf Hf O Hf O O Nb Sn Nb Sn O O O Nb O O O O O O O O O Nb O Nb Nb O O O O O O", "tags": "110000110001111101010001101100011000100010010101110001001001010101101000212111222211222212122122111221111212222212121111211221222122111112122111111111111111111111111111111", "positions_angstrom": [[2.632, 7.796, 11.301], [0.748, 1.226, 9.464], [7.84, 9.416, 5.851], [8.157, 5.403, 7.64], [1.144, 0.239, 6.098], [3.814, 4.537, 5.838], [6.85, 8.374, 10.179], [6.647, 0.726, 9.933], [5.002, 1.686, 6.373], [2.759, 5.348, 6.801], [5.724, 2.92, 5.627], [8.588, 0.97, 14.449], [4.568, 9.534, 10.366], [4.01, 8.593, 11.615], [1.724, 4.846, 11.382], [3.258, 3.772, 14.87], [7.448, 3.324, 9.149], [8.81, 5.286, 11.498], [1.737, 1.59, 8.22], [3.868, 9.47, 12.981], [8.158, 5.497, 6.013], [0.932, 2.723, 5.9], [3.029, 6.828, 6.219], [9.241, 5.138, 9.929], [0.188, 9.872, 11.5], [9.995, 9.21, 8.903], [9.957, 8.804, 10.477], [1.49, 3.246, 11.536], [6.322, 9.556, 6.417], [4.019, 7.942, 6.835], [8.679, 4.283, 8.691], [5.534, 5.872, 10.072], [4.919, 3.808, 12.853], [1.177, 5.092, 6.7], [6.14, 9.698, 8.035], [0.122, 8.522, 5.855], [0.738, 2.863, 12.927], [4.744, 5.787, 8.697], [5.435, 4.437, 6.082], [9.903, 0.354, 8.953], [4.838, 3.63, 14.472], [5.652, 0.36, 5.757], [0.051, 3.935, 6.478], [5.042, 1.281, 12.417], [9.838, 3.474, 7.872], [5.237, 2.914, 10.333], [8.956, 8.503, 7.891], [1.304, 0.176, 10.631], [2.026, 0.653, 16.224], [6.252, 2.202, 9.291], [4.578, 7.365, 8.272], [5.369, 8.294, 6.003], [9.338, 4.465, 5.524], [6.311, 7.018, 10.96], [8.583, 6.984, 5.613], [2.973, 9.179, 6.744], [0.581, 2.61, 10.307], [1.333, 9.26, 6.702], [5.412, 1.902, 7.919], [2.946, 2.553, 11.524], [9.041, 8.372, 6.269], [5.973, 10.22, 15.034], [1.845, 1.586, 6.6], [7.514, 6.242, 11.656], [5.596, 4.886, 7.644], [4.535, 2.68, 11.751], [6.042, 9.707, 9.647], [3.397, 1.702, 6.19], [9.709, 0.44, 12.326], [3.217, 5.222, 8.384], [0.969, 8.95, 8.258], [6.674, 5.241, 5.383], [6.289, 7.921, 24.003], [5.497, 2.172, 14.909], [10.245, 6.182, 24.376], [9.193, 6.097, 20.673], [7.884, 9.658, 19.062], [4.763, 5.76, 18.661], [2.187, 9.679, 24.423], [4.992, 9.67, 24.372], [2.505, 4.423, 22.599], [10.286, 4.434, 22.413], [3.859, 9.685, 20.761], [6.445, 2.647, 20.643], [2.187, 6.173, 24.417], [7.761, 0.924, 22.612], [6.287, 0.922, 23.999], [7.433, 9.675, 24.429], [0.131, 4.397, 20.239], [10.292, 0.926, 22.416], [1.929, 6.371, 13.808], [10.237, 2.686, 24.367], [2.511, 0.924, 22.608], [9.188, 7.907, 18.791], [5.042, 7.916, 22.414], [7.764, 7.928, 22.618], [8.977, 4.281, 16.473], [3.922, 0.812, 18.88], [3.902, 8.151, 18.82], [5.035, 4.42, 22.406], [2.181, 2.678, 24.418], [7.822, 2.567, 16.921], [5.312, 0.899, 20.309], [9.149, 9.634, 20.74], [2.659, 2.456, 18.953], [10.294, 7.94, 22.423], [8.77, 3.654, 14.656], [7.758, 4.43, 22.606], [3.625, 6.173, 22.89], [7.428, 2.675, 24.418], [8.876, 6.178, 22.902], [1.038, 4.427, 23.996], [2.725, 6.374, 18.897], [5.04, 0.917, 22.411], [1.214, 9.604, 20.582], [4.99, 6.166, 24.368], [5.303, 7.874, 20.258], [6.416, 9.644, 20.519], [0.058, 7.882, 20.275], [7.892, 6.294, 19.042], [4.986, 2.674, 24.365], [6.712, 7.921, 18.737], [1.195, 6.134, 20.345], [1.043, 7.928, 24.006], [1.038, 0.927, 24.001], [3.856, 6.164, 20.764], [3.627, 9.674, 22.895], [7.433, 6.171, 24.427], [8.871, 2.679, 22.893], [6.532, 6.165, 20.6], [10.243, 9.686, 24.387], [3.622, 2.674, 22.888], [1.188, 2.686, 20.445], [1.469, 8.017, 18.721], [1.82, 4.377, 18.602], [7.88, 2.53, 19.182], [6.655, 0.918, 18.76], [6.283, 4.423, 23.994], [0.036, 0.894, 20.346], [8.88, 9.679, 22.907], [2.512, 7.926, 22.611], [5.322, 4.495, 20.361], [9.179, 2.709, 20.766], [9.337, 4.246, 18.608], [9.994, 9.907, 14.216], [9.333, 2.536, 13.178], [2.6, 9.656, 19.114], [5.595, 4.812, 17.161], [7.631, 5.685, 16.986], [9.991, 6.071, 12.276], [4.046, 3.492, 17.505], [4.577, 0.382, 14.018], [8.474, 3.742, 11.914], [3.909, 2.854, 20.577], [1.927, 2.154, 16.859], [5.194, 7.541, 11.994], [0.609, 0.17, 15.536], [9.176, 0.899, 18.894], [9.057, 8.612, 14.766], [7.901, 10.201, 16.874], [6.692, 4.231, 18.788], [1.374, 6.55, 12.217], [0.609, 8.975, 12.801], [7.266, 0.988, 15.875], [2.278, 4.263, 16.442], [3.026, 0.799, 14.912], [0.448, 4.511, 16.171], [2.858, 5.95, 16.835], [1.443, 0.798, 18.915], [2.582, 9.957, 17.127], [5.675, 4.792, 15.222]]}, "run_times": ["melt and quench of 2 cells with the learned potential PET-MAD, 64 runs (171 atoms): 3,361 to 6,929 s each on 4 vCPUs (AMD EPYC, Intel Xeon).", "r²SCAN relaxation, 128 runs (171 atoms): 155 to 892 s each on 16 vCPUs (AMD EPYC, Intel Xeon).", "HSE06 single point, 4 runs (171 atoms): 633 to 824 s each on 16 vCPUs (AMD EPYC, Intel Xeon)."]}